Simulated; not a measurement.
{"formula": "SrSeO4", "space_group": "P2_1/c", "property": "relaxed structure and ground state", "method": {"name": "SCAN", "program": "VASP 6.6.1", "in_general": "The crystal is relaxed with density functional theory in VASP, a plane-wave PAW code, using SCAN, a meta-GGA functional, with spin. DFT starts from a learned potential's guess (PET-MAD or PET-OMat) where that lies near the starting structure, and from the starting structure too where the guess goes far. A few collinear magnetic orders are tried wherever a moment survives, and the relaxation keeps the starting symmetry unless such an order lowers it. All this is at 0 K, for perfectly ordered crystals, without zero-point energy, spin–orbit coupling, a Hubbard U or long-range dispersion forces. VASP gives the energies, forces and stresses, and our own optimiser moves the atoms and the cell, with the stress corrected for the finite cutoff."}, "structure": {"cell": {"a": 6.834, "b": 7.318, "c": 8.632, "beta": 127.04}, "sites": [["Sr", "4e", 0.1768, 0.1574, 0.2791], ["Se", "4e", 0.3089, 0.6659, 0.1931], ["O", "4e", 0.1148, 0.6604, 0.6149], ["O", "4e", 0.1912, 0.504, 0.2469], ["O", "4e", 0.3278, 0.6121, 0.0168], ["O", "4e", 0.4076, 0.2164, 0.1241]], "relaxed_in": "SCAN", "starting_structure": "a measured one from the Crystallography Open Database", "before_relaxation": {"space_group": "P2_1/c", "cell": {"a": 6.874, "b": 7.34, "c": 8.656, "beta": 127.08}, "sites": [["Sr", "4e", 0.1779, 0.1577, 0.2792], ["Se", "4e", 0.3078, 0.6651, 0.1936], ["O", "4e", 0.1158, 0.6625, 0.6154], ["O", "4e", 0.1932, 0.5052, 0.2484], ["O", "4e", 0.3257, 0.6094, 0.0192], ["O", "4e", 0.412, 0.2167, 0.1248]]}}, "values": {"volume_Å3_per_atom": 14.36, "density_g_per_cm3": 4.44, "formation_energy_eV_per_atom": -1.872, "band_gap_eV": 4.43, "least_direct_gap_eV": 4.46, "magnetic_order": "none"}, "measured": ["Measured at an unlisted temperature: a = 6.874 Å, b = 7.340 Å, c = 8.656 Å and β = 127.08° (Effenberger and Pertlik, Zeitschrift für Kristallographie, 1986; COD 9014342). The relaxed volume is 1.1% smaller. In the measured cell, the relaxed fractional coordinates put every atom within 0.04 Å of its measured place."], "notes_on_the_results": {"notes": ["Relaxed SrSeO₄: space group P2_1/c, 24 atoms in the primitive cell, 14.36 Å³ per atom, 4.44 g/cm³", "Neighbours: Sr has 9 O at 2.56 to 2.96 Å [1 more O at 3.26 Å]. Se has 4 O (1 at 1.64, 2 at 1.65 and 1 at 1.66 Å) [SeO₄ tetrahedron, angles 104 to 114°]. O1 has 1 Se at 1.66 Å and 3 Sr (1 at 2.62, 1 at 2.72 and 1 at 2.96 Å). O2 has 1 Se at 1.65 Å and 2 Sr at 2.56 and 2.64 Å. O3 has 1 Se at 1.65 Å and 2 Sr at 2.57 and 2.74 Å. O4 has 1 Se at 1.64 Å and 2 Sr at 2.56 and 2.65 Å.", "Formation energy: −1.872 eV per atom, from fcc Sr (space group Fm-3m, ferromagnetic in SCAN, unlike the real metal), trigonal Se (space group P3_121) and O₂ molecules.", "Magnetism: no moments survive from a start with parallel spins.", "Band gap (SCAN): 4.43 eV, indirect, from the zone-boundary point k = (0.5, 0, 0) to Γ. The least direct gap is 4.46 eV, at Γ. Here k is in the reciprocal axes of the conventional cell."]}, "run_times": {"this_calculation": ["The learned potential PET-MAD, first guess at the structure, which DFT may not use (24 atoms): 9 s on 4 vCPUs (Intel Xeon).", "VASP, SCAN single point (24 atoms, 16 k-points, spin-polarised, light settings): 6.2 min on 4 vCPUs (AMD EPYC).", "VASP, SCAN single point (24 atoms, 60 k-points): 4.0 min on 16 vCPUs (AMD EPYC).", "The learned potential PET-OMat, finite-difference Hessian to precondition DFT's relaxation (24 atoms): 12 s on 4 vCPUs (AMD EPYC).", "VASP, SCAN relaxation (24 atoms, 16 k-points, 13 steps): 18 min on 16 vCPUs (AMD EPYC).", "VASP, SCAN single point with band energies (24 atoms, 36 k-points, bands at 109 k-points): 13 min on 16 vCPUs (AMD EPYC).", "Together these used 10 vCPU-hours."]}}